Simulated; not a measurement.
{"what": "Modifying a surface, as before an etch: added N, on bare Al(100)", "coverage": "24 N atoms in the cell, which is 18.9 per nm², or 3/2 for each (1×1) cell of the unreconstructed face", "series": "The coverage changes, through 1, 4, 8, 12, 16 and 24 in the cell.", "method": "Plane-wave PAW DFT in our DFT code, with a smooth cutoff centred on 570 eV, a Γ-centred 3×3 mesh, a dipole correction, and Gaussian smearing of 0.2 eV, extrapolated to zero. Slabs and gases were relaxed in r²SCAN+rVV10. RPBE and rev-vdW-DF2 are single points on the r²SCAN+rVV10 structures and lattice, and of those only rev-vdW-DF2 has dispersion. The cell keeps the untreated lattice, so a modified layer can be strained. Energies have no zero-point, thermal or spin–orbit terms, and none is a barrier. Each slab's energy had a search for lower electronic states, spin-polarised ones included. Each gas is the lowest of a few shapes, in each functional's own lowest spin, which needn't be the measured ground state.", "starting_surface": "Al₈₀, over 127.3 Å². The slab was cut from the bulk crystal, with 5 atomic layers. The lowest 2 are held at the bulk's places.", "search": "Basin hopping with short anneals, on the learned potentials PET-MAD-XS and PET-MAD-S (1.6), which have no spin, tried 25,891 structures, with the added atoms on the surface, in its bonds and beneath it. From the lowest, 200 more were tried on another learned potential. The lowest structures with other added elements were also tried here, first on a learned potential. The surface's own atoms could move, but none was added or lost. A structure didn't count if a molecule had come off, if two like added atoms had bonded, if one lay among the held atoms, or if it stood over 6 Å above the starting top. DFT calculated 19 of them and relaxed 2, with PET-MAD-S choosing the optimiser's steps. DFT ranked them without spin, apart from the few that had a search for lower states. The lowest in this cell needn't be the real surface's form, nor one that it can reach.", "known_errors": "This kind's check against measurements passed for structures, and missed for energies and levels. In r²SCAN+rVV10, 25 bond lengths of adatoms on metals, Si and Ge were off by a mean 1.3% (0.03 Å), and the commonest site was right in all 30 layers, though for I on Ni(100) the lowest structure was a rebuilt one, and not the measured overlayer. It overbound H, O, Cl and I on metals by a mean 12% of the bond to the free atom (0.41 eV in 14 cases, against a mark of 8%), and by 28% in the four with a halogen. On those 14, rev-vdW-DF2 erred by 12% and RPBE by 5%. They take the lowest calculated coverage, which can be below the measured one. In r²SCAN+rVV10, eight changes of a work function, ionisation energy or electron affinity were off by a mean 38% (0.51 eV, against a mark of 25%), and 11 of 12 measured signs were right. The largest error was 87% (2.6 eV), for O on diamond, where the search found a rebuilt layer that the real surface needn't have. Against nine measured enthalpies of reactions among main-group gases, the bare electronic energies were off by a mean 2% (0.16 eV) in r²SCAN+rVV10, 8% in RPBE, 5% in rev-vdW-DF2 and 2% in HSE06. Against four of tungsten's fluorides, which also lack spin–orbit coupling, r²SCAN+rVV10 overbound by a mean 7% (0.9 eV). Removal energies haven't been checked against measurements, and aren't etch rates. They can jump by several eV between coverages, with how well the hole heals. Of about 1,600 whose remaining atoms another calculation also reached, a fifth were over 10% lower with the rest in its lowest known form. RPBE's removal energies can be far below the others'. In one test each on Si, TiN and HfO₂, relaxing the slabs in RPBE at its own volume raised them by 1, 5 and 19% (up to 0.65 eV), which closed under a fifth of that difference. A second search, twice as hard and from another seed, ended over 0.05 eV a cell above or below the first in 3 of 78 plain overlayers, and in 33 of 76 rebuilt layers. Those 33 differed by a median 3% of the mean reaction energy (0.04 eV), and four by over 10%. On the same structures and one k-point, VASP differed from our DFT code by a mean 0.7% in both 173 reaction energies (0.01 eV) and 100 removal energies (0.03 eV). Lower structures can still have been missed. A rebuilt layer's shift of levels depends on the structure that its search ended in, which all the methods share. In 76 such layers a second search moved it by a mean 22% (0.24 eV) in r²SCAN+rVV10, and by up to 2 eV, with a change of sign. It moved 78 plain overlayers' shifts by a mean 4%, and seven of those by 0.05 to 0.5 eV.", "lowest_structure_in_r²SCAN+rVV10": "Back bonds broken in the cell: 142. Added atoms that lie beneath a neighbour: 16. Atoms other than H, N, O, S and halogens that lie over 1.2 Å from the starting places that they best match: 34 Al (up to 4.8 Å; 10 lifted by over 1.5 Å, and at most 4.7). With so many moved, another matching of the atoms could give far fewer broken and new bonds. New bonds among the surface's own atoms: 32 Al–Al.", "reaction_energies_eV (negative is downhill)": [{"reaction": "1/2 N₂(g) → N(surface)", "mean_from_the_starting_surface": {"r²SCAN+rVV10": -2.44, "RPBE": -1.71, "rev-vdW-DF2": -2.31}, "methods_on_its_sign": "they agree", "mean_from_16_to_24_in_the_cell": {"r²SCAN+rVV10": -2.72, "RPBE": -1.88, "rev-vdW-DF2": -2.55}}, {"reaction": "N(g) → N(surface)", "mean_from_the_starting_surface": {"r²SCAN+rVV10": -7.24, "RPBE": -6.76, "rev-vdW-DF2": -7.46}, "methods_on_its_sign": "they agree"}, {"reaction": "NH₃(g) → N(surface) + 3/2 H₂(g)", "mean_from_the_starting_surface": {"r²SCAN+rVV10": -1.45, "RPBE": -0.9, "rev-vdW-DF2": -1.47}, "methods_on_its_sign": "they agree"}], "taking_off_an_atom": {"about": "The energy to take one atom of the surface into the gas, alone or with ligands from within 5 Å. PET-MAD-S ranked up to 12 unlike atoms that have enough within that reach, mostly with only their own and the nearest others, and DFT relaxed what the easiest of those left behind. That had no further search, so each value is an upper bound on its reaction's energy in this cell. A lone atom was taken from a modified site. Bonds and moves are net changes, since a like atom can drop into the hole. Only these products were tried.", "from_this_surface": [{"leaves_as": "Al(g)", "its_unpaired_electrons_in_r²SCAN+rVV10": 1, "energy_eV": {"r²SCAN+rVV10": 4.03, "RPBE": 3.3, "rev-vdW-DF2": 3.53}, "methods_on_the_sign": "they agree", "bonds_cut": {"Al–Al": 7, "Al–N": 1}, "net_bonds_gained_by_the_rest": {"Al–Al": -1}, "atoms_tried": 8, "largest_move_of_the_rest_Å": 1.28}], "from_the_starting_surface": [{"leaves_as": "Al(g)", "its_unpaired_electrons_in_r²SCAN+rVV10": 1, "energy_eV": {"r²SCAN+rVV10": 4.15, "RPBE": 3.53, "rev-vdW-DF2": 3.69}, "methods_on_the_sign": "they agree", "bonds_cut": {"Al–Al": 8}, "atoms_tried": 1, "largest_move_of_the_rest_Å": 0.09}]}, "the_modified_layer": {"about": "All in r²SCAN+rVV10, as means over each group. For the surface's own atoms, two numbers are the values before and after the modification. Bonds are judged by distance. A back bond joins two of the starting surface's atoms, other than H and terminal groups, and counts as broken once it's 25% longer or another atom has gone into it. ICOHP (more negative for a stronger covalent bond, and not a bond energy) and the bond order ICOBI come from our DFT code's own, still provisional projection, and compare only between bonds of the same elements. Bader's charges are left out where their basins are in doubt. Löwdin's depend on the projection, and show only trends.", "added_atoms": [{"atoms": "14 N, bonded to 4 Al, with at least one of those over 0.6 Å above it", "height_over_those_Å": 0.16, "Bader_charge_e": -2.5, "Löwdin_charge_e": -1.04, "N–Al": {"length_Å": 1.915, "range_Å": [1.84, 2.08], "ICOHP_eV": -5.29, "ICOBI": 0.6}}, {"atoms": "4 N, bonded to 4 Al", "height_over_those_Å": 0.41, "Bader_charge_e": -2.56, "Löwdin_charge_e": -1.01, "N–Al": {"length_Å": 1.934, "range_Å": [1.85, 2.1], "ICOHP_eV": -5.2, "ICOBI": 0.61}}, {"atoms": "4 N, bonded to 3 Al", "height_over_those_Å": 0.49, "Bader_charge_e": -2.44, "Löwdin_charge_e": -1.05, "N–Al": {"length_Å": 1.834, "ICOHP_eV": -6.59, "ICOBI": 0.82}}, {"atoms": "2 N, bonded to 5 Al, with at least one of those over 0.6 Å above it", "height_over_those_Å": -0.08, "Bader_charge_e": -2.59, "Löwdin_charge_e": -1.0, "N–Al": {"length_Å": 2.016, "range_Å": [1.96, 2.08], "ICOHP_eV": -4.11, "ICOBI": 0.47}}], "lowest_and_highest_added_atom_over_the_starting_top_Å": [-1.01, 2.84], "mean_distance_to_the_nearest_like_added_atom_Å": {"N": 2.87}, "the_surface's_atoms": [{"atoms": "6 Al, bonded to 1 N of the added atoms", "rise_Å": -0.48, "Bader_charge_e": [0.01, null], "change_of_Löwdin_charge_e": 0.27, "back_bonds_an_atom": {"before": 12.0, "kept": 7.0, "broken": 5.0, "new": {"Al": 2.0}}, "kept_back_bonds": {"to": "Al", "length_Å": [2.831, 2.937], "ICOHP_eV": [-1.68, -1.57], "ICOBI": [0.233, 0.222]}}, {"atoms": "2 Al, bonded to 2 N of the added atoms", "rise_Å": 0.65, "Bader_charge_e": [0.01, 0.89], "change_of_Löwdin_charge_e": 0.38, "back_bonds_an_atom": {"before": 12.0, "kept": 7.0, "broken": 5.0, "new": {"Al": 1.0}}, "kept_back_bonds": {"to": "Al", "length_Å": [2.84, 2.795], "ICOHP_eV": [-1.65, -1.65], "ICOBI": [0.24, 0.217]}}, {"atoms": "8 Al, bonded to 3 N of the added atoms", "rise_Å": 0.75, "Bader_charge_e": [0.0, 2.15], "change_of_Löwdin_charge_e": 0.86, "back_bonds_an_atom": {"before": 10.0, "kept": 4.0, "broken": 6.0, "new": {"Al": 1.0}}, "kept_back_bonds": {"to": "Al", "length_Å": [2.848, 2.86], "ICOHP_eV": [-1.6, -1.23], "ICOBI": [0.244, 0.147]}}, {"atoms": "4 lifted Al, bonded to 3 N of the added atoms", "rise_Å": 3.69, "Bader_charge_e": [0.0, 2.44], "change_of_Löwdin_charge_e": 1.11, "back_bonds_an_atom": {"before": 10.0, "kept": 3.5, "broken": 6.5, "new": {"Al": 0.5}}, "kept_back_bonds": {"to": "Al", "length_Å": [2.853, 3.047], "ICOHP_eV": [-1.7, -0.5], "ICOBI": [0.27, 0.041]}}, {"atoms": "6 Al, bonded to 4 N of the added atoms", "rise_Å": 0.45, "Bader_charge_e": [0.0, 2.49], "change_of_Löwdin_charge_e": 1.09, "back_bonds_an_atom": {"before": 8.0, "kept": 2.3, "broken": 5.7, "new": {"Al": 1.3}}, "kept_back_bonds": {"to": "Al", "length_Å": [2.853, 2.973], "ICOHP_eV": [-1.7, -0.57], "ICOBI": [0.27, 0.047]}}, {"atoms": "6 lifted Al, bonded to 4 N of the added atoms", "rise_Å": 1.72, "Bader_charge_e": [0.0, 2.49], "change_of_Löwdin_charge_e": 1.07, "back_bonds_an_atom": {"before": 9.3, "kept": 3.3, "broken": 6.0, "new": {"Al": 0.7}}, "kept_back_bonds": {"to": "Al", "length_Å": [2.847, 2.883], "ICOHP_eV": [-1.78, -0.64], "ICOBI": [0.277, 0.052]}}], "broken_back_bonds_in_the_cell": 142}, "levels_eV": {"work_function_before_and_after": {"r²SCAN+rVV10": [4.42, 3.19], "RPBE": [4.24, 3.07], "rev-vdW-DF2": [4.44, 3.44]}, "its_change": {"r²SCAN+rVV10": -1.23, "RPBE": -1.17, "rev-vdW-DF2": -1.0}}, "other_structures": {"others_that_r²SCAN+rVV10_relaxed_to_within_0.01_to_0.2_eV_a_cell": 1}, "structure": {"about": "Relaxed in r²SCAN+rVV10, in Cartesian Å, and without its 36 deepest atoms.", "cell": [[11.281, 0.0, 0.0], [0.0, 11.281, 0.0], [0.0, 0.0, 27.0]], "added": ["N 6.61 0.61 12.90", "N 0.96 0.61 12.90", "N 3.79 10.30 12.81", "N 9.43 10.30 12.81", "N 3.72 1.81 11.79", "N 9.37 1.81 11.79", "N 0.92 9.23 11.60", "N 6.56 9.23 11.60", "N 0.93 3.27 11.13", "N 6.57 3.27 11.13", "N 3.71 7.91 10.66", "N 9.35 7.91 10.66", "N 3.76 4.74 10.60", "N 9.40 4.74 10.60", "N 0.90 6.33 10.21", "N 6.55 6.33 10.21", "N 0.02 0.82 10.03", "N 5.66 0.82 10.03", "N 8.46 10.54 9.95", "N 2.82 10.54 9.95", "N 2.84 2.38 9.14", "N 8.48 2.38 9.14", "N 11.25 9.16 9.04", "N 5.61 9.16 9.04"], "others": ["Al 8.42 0.54 12.74", "Al 2.78 0.54 12.74", "Al 11.25 10.37 12.69", "Al 5.60 10.37 12.69", "Al 0.02 1.73 11.77", "Al 5.66 1.73 11.77", "Al 8.47 9.32 11.57", "Al 2.83 9.32 11.57", "Al 2.80 3.22 11.01", "Al 8.44 3.22 11.01", "Al 11.27 4.76 10.63", "Al 5.63 4.76 10.63", "Al 0.00 7.97 10.54", "Al 5.65 7.97 10.54", "Al 2.84 6.34 10.12", "Al 8.48 6.34 10.12", "Al 9.41 0.87 9.98", "Al 3.77 0.87 9.98", "Al 6.57 10.47 9.93", "Al 0.93 10.47 9.93", "Al 0.85 2.38 9.27", "Al 6.49 2.38 9.27", "Al 9.36 9.11 9.08", "Al 3.72 9.11 9.08", "Al 4.04 4.00 8.66", "Al 9.69 4.00 8.66", "Al 0.61 5.88 8.23", "Al 6.25 5.88 8.23", "Al 3.42 6.40 7.44", "Al 9.06 6.40 7.44", "Al 0.15 9.02 7.20", "Al 5.79 9.02 7.20", "Al 8.43 2.10 7.16", "Al 2.79 2.10 7.16", "Al 11.27 2.19 6.75", "Al 5.63 2.19 6.75", "Al 8.61 8.93 6.57", "Al 2.97 8.93 6.57", "Al 4.28 11.22 6.32", "Al 9.93 11.22 6.32", "Al 7.09 11.20 6.31", "Al 1.45 11.20 6.31", "Al 7.12 4.32 6.07", "Al 1.48 4.32 6.07"]}, "run_times": ["r²SCAN+rVV10 relaxation of the starting surface in our DFT code, with other functionals' single points (80 atoms): 483 s on 16 vCPUs (AMD EPYC).", "r²SCAN+rVV10 relaxations of a gas in our DFT code, with other functionals' single points, 5 runs (1 to 4 atoms): 29 to 1,029 s each on 8 vCPUs (AMD EPYC, Intel Xeon).", "relaxations with the treatment undone, on the learned potential PET-MAD-S (1.6): 27 s on 32 vCPUs (AMD EPYC 9755).", "r²SCAN+rVV10 relaxations of the surfaces that products leave behind, in our DFT code, with other functionals' single points, 2 runs (79 to 103 atoms): 446 to 718 s each on 32 vCPUs (Intel Xeon).", "basin hopping on the learned potentials PET-MAD-XS and PET-MAD-S (1.6), 2 runs (104 atoms): 1,914 to 4,762 s each on 16 vCPUs (AMD EPYC, Intel Xeon).", "random changes to structures, with no calculation: 6 s on 4 vCPUs (Intel Xeon).", "relaxations with a learned potential, and not DFT, 2 runs (104 atoms): 3 to 27 s each on one shared H100.", "r²SCAN+rVV10 relaxations of a coverage's candidates in our DFT code, with other functionals' single points (104 atoms): 916 s on 32 vCPUs (AMD EPYC)."]}